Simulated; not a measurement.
{"formula": "NiZr2S4", "space_group": "Cm", "property": "elastic stiffness", "method": {"name": "r²SCAN, from the stresses under strains of about 1% with the atoms relaxed, at 0 K", "program": "dft", "known_error": "In our tests of r²SCAN on semiconductors and insulators without moments, the bulk modulus was typically 6% from the measured one (167 crystals), and the shear modulus 4%, mostly too high (57)."}, "notes": ["The constants are the independent ones, in Voigt's notation, with x along a and y in the plane of a and b.", "The first three moduli are a polycrystal's, as Hill's means of Reuss's and Voigt's bounds, and they give the sound speeds and the Debye temperature. The hydrostatic bulk modulus is a single crystal's, in the limit of zero pressure. The minimum conductivity is Cahill's estimate of what vibrations alone would carry in the same solid fully disordered, at high temperature, and isn't the crystal's.", "An elastically stable crystal can still have unstable vibrations."], "caution": "The crystal's structure or ground state is in some doubt; see the notes after the results.", "structure": {"cell": {"a": 13.239, "b": 3.687, "c": 6.316, "beta": 118.49}, "sites": [["Ni", "2a", 0, 0, 0], ["Zr", "2a", 0.1767, 0, 0.8499], ["Zr", "2a", 0.6725, 0, 0.3342], ["S", "2a", 0.0494, 0, 0.3883], ["S", "2a", 0.3019, 0, 0.3035], ["S", "2a", 0.5443, 0, 0.8753], ["S", "2a", 0.8029, 0, 0.807]], "relaxed_in": "r²SCAN", "starting_structure": "a calculated one from the Materials Project"}, "values": {"bulk_modulus_GPa": 77.6, "shear_modulus_GPa": 44.7, "young_modulus_GPa": 112, "poisson_ratio": 0.26, "elastically_stable": true, "elastic_constants_GPa": {"C11": 118, "C12": 49.7, "C13": 48.6, "C22": 177, "C23": 33.6, "C33": 148, "C44": 46.0, "C55": 43.4, "C66": 45.5, "C15": 6.0, "C25": -9.5, "C35": -17.5, "C46": -17.1}, "density_g_per_cm3": 4.53, "hydrostatic_bulk_modulus_GPa": 76.6, "bulk_modulus_bounds_GPa": [76.6, 78.6], "shear_modulus_bounds_GPa": [41.6, 47.7], "universal_anisotropy_index": 0.76, "bulk_over_shear_modulus": 1.74, "young_moduli_along_x_y_z_GPa": [88.8, 153, 119], "linear_compressibilities_along_x_y_z_per_TPa": [5.08, 3.46, 4.51], "longitudinal_sound_speed_km_per_s": 5.5, "transverse_sound_speed_km_per_s": 3.14, "mean_sound_speed_km_per_s": 3.49, "debye_temperature_K": 387, "minimum_lattice_thermal_conductivity_W_per_m_K": 0.91}, "ground_state": {"method": "r²SCAN", "program": "dft", "energy_above_hull_meV_per_atom": 0, "magnetic_order": "none"}, "notes_on_the_results": {"notes": ["The remaining notes are on the crystal's structure and ground state.", "In r²SCAN, a gap as narrow as this crystal's is often half the real one, or less."]}, "run_times": {"this_property": ["r²SCAN relaxation in a fixed cell for the elastic constants, 8 runs (7 atoms, 3,564 k-points): from 2.9 min to 12 min (both of those: 6 steps) on 16 vCPUs (AMD EPYC), summing to 54 min."]}}